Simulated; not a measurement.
{"formula": "MnNi12Cu3", "space_group": "P4/mmm", "property": "magnetocrystalline anisotropy and orbital moments", "method": {"name": "r²SCAN with spin–orbit coupling, in the projected form, by second variation, summed by tetrahedra", "program": "dft", "known_error": "On 20 ferromagnetic metals in our tests, given their measured structures and orders, it had the measured easy direction for 16 and the anisotropy constant within a factor of two for 10, but another order can reverse its sign. r²SCAN has no unique form for spins that can tilt. On 60 random magnets with small cells, in the DFT code but with smearing, older PAW data and coarser k-meshes, the spin–orbit part in its multicollinear form, which we trust less, differed from the projected form's by a median of 21%, and had the other sign for 6. In the projected form, second variation came within 10% of self-consistent runs for 56 of the 58 of those that had both."}, "notes": ["These values belong to the calculated collinear order, which may well not be the real one, and another order would have others.", "The anisotropy is for 0 K, and includes the dipolar energy. We haven't tested the orbital moments against measurements.", "An element's sites are numbered as they come in the structure.", "The remaining notes are on the crystal's structure and ground state.", "r²SCAN can give a metal moments that are too large, or that the real one lacks, and can choose the wrong order."], "caution": "The crystal's structure or ground state is in some doubt; see the notes after the results.", "values": {"anisotropy_constant_MJ_per_m3": -0.19, "anisotropy_energy_meV_per_magnetic_atom": -0.016, "easy_plane_at_right_angles_to": "c", "direction_is_clear_of_the_k_point_error": true, "field_that_turns_it_out_of_the_plane_T": 0.66, "spin_magnetisation_T": 0.73, "orbital_moments_μB": {"spins along c": {"Mn": 0.013, "Ni1": 0.039, "Ni2": 0.053, "Ni3": 0.052, "Ni4": 0.039, "Ni5": 0.044, "Cu1": 0.003, "Cu2": 0.004}, "spins along a": {"Mn": 0.015, "Ni1": 0.037, "Ni2": 0.042, "Ni3": 0.045, "Ni4": 0.041, "Ni5": 0.048, "Cu1": 0.004, "Cu2": 0.003}}}, "structure": {"cell": {"a": 3.51, "c": 14.04}, "sites": [["Mn", "1a", 0, 0, 0], ["Ni", "1c", 0.5, 0.5, 0], ["Ni", "1d", 0.5, 0.5, 0.5], ["Ni", "2h", 0.5, 0.5, 0.2514], ["Ni", "4i", 0, 0.5, 0.1276], ["Ni", "4i", 0, 0.5, 0.3761], ["Cu", "1b", 0, 0, 0.5], ["Cu", "2g", 0, 0, 0.2524]], "relaxed_in": "r²SCAN", "starting_structure": "a calculated one from the Alexandria database"}, "ground_state": {"method": "r²SCAN", "program": "dft", "energy_above_hull_meV_per_atom": 42, "magnetic_order": "ferromagnetic", "kind_of_order_is_decided_in_this_method": false}, "notes_on_the_results": {"notes": ["Spin–orbit coupling is added to the collinear state by second variation. In r²SCAN the spin moments within atomic spheres are Mn 3.51, Ni1 0.78, Ni2 0.59, Ni3 0.65, Ni4 0.70, Ni5 0.62, Cu1 0.04 μB. The magnetic atoms are taken to be those of Mn, Ni1, Ni2, Ni3, Ni4 and Ni5.", "The spins lie in the plane at right angles to c. Along c they cost 0.0159 meV per magnetic atom more, so K = −0.192 MJ/m³, to within about 0.023 from the k-points and how they are summed.", "In meV per magnetic atom, the energy along a less that along c is made of −0.0059 from spin–orbit coupling in second variation with smearing, −0.0031 from removing the smearing and −0.0069 from the dipolar fields between the atoms (without a sample's shape). Half the change in each element's spin–orbit energy is Mn −0.0029, Ni −0.0043, Cu +0.0017. That splits what two elements cause together equally between them, and would add up to the first part if second order were exact. The shares leave out what removing the smearing adds, so they are at best a rough guide to which element causes the anisotropy.", "Orbital moments are means over a site's atoms, projected on orthogonalised (Löwdin) atomic orbitals, in second variation, and positive where parallel to the atom's spin.", "As a magnet it has no easy axis, and so no magnetic hardness.", "The dipolar part is summed over the spin density of the run without spin–orbit coupling. It leaves out each atom's field on itself, taking an atom to be all the points that lie nearest to it.", "In its projected form, r²SCAN sees the spin density only along the direction that is being tested, so a tilt of the spins away from that direction has no exchange field.", "The finest k-mesh has 2,904 points. The directions' energies are summed on it by tetrahedra, which have no smearing but converge more slowly with the k-mesh. The density, the spin and orbital moments and the elements' shares have a Gaussian smearing of 0.1 eV. The PAW data and the cutoff, of 528 eV, are the defaults of the DFT code.", "The remaining notes are on the crystal's structure and ground state.", "The magnetic order is undecided, since the lowest states are too close to rank with confidence."]}, "run_times": {"this_property": ["r²SCAN single point (16 atoms, 363 k-points, spin-polarised): 20 s on 8 vCPUs (Intel Xeon).", "NumPy and SciPy, dipolar sum over the spin density: 5 s on 8 vCPUs (Intel Xeon).", "r²SCAN single point with force-theorem magnetic anisotropy, continued from the converged state (16 atoms, 363 k-points, 2,904-point k-mesh for the non-self-consistent bands, spin-polarised): 4.0 min on 8 vCPUs (Intel Xeon).", "Together these used 36 vCPU-minutes."]}}